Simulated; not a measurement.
{"formula": "I2O5", "space_group": "P2_1/c", "property": "relaxed structure and formation energy", "method": {"name": "r²SCAN+rVV10", "program": "our DFT code", "known_error": "On layered crystals in our tests, it missed measured formation enthalpies by 0.08 eV per atom and volumes by 1.9% on average. Its competing phases and elements may have used any of our builds. Put on one zero, their energies agreed within 0.13 meV per atom in nine of ten, but about one magnetic run in fifty ended in another state."}, "notes": ["A learned potential took the relaxation's first steps, and DFT finished it. No distortion of lower symmetry was looked for, except any that an order of spins or orbitals brings, so the crystal may be unstable against one.", "The values with spin–orbit coupling rest on a further run, with no atom moved. All the others leave it out. In our tests on six compounds, our DFT code and VASP differed by 0.01 eV per atom on average in the coupling's effect on the formation energy.", "The hull is built from a list of measured and predicted phases of these elements, in the same method. Most of those were relaxed by a learned potential and then loosely by DFT, which in a few left the potential's cell as it was.", "A label such as I1 counts that element's sites, in the structure's order.", "The formation energy is relative to solid I₂ and O₂ molecules.", "Our list of phases has no other structure of this formula, so none was compared.", "The gap in r²SCAN+rVV10 is typically 20 to 30% too narrow, by our tests."], "values": {"formation_energy_eV_per_atom": -0.289, "energy_above_hull_meV_per_atom": 0, "cohesive_energy_eV_per_atom": 2.74, "band_gap_eV": 3.18, "gap_is_direct": false, "least_direct_gap_eV": 3.26, "density_g_per_cm3": 5.29, "volume_Å3_per_atom": 14.96, "magnetic_order": "none", "formation_energy_with_spin_orbit_eV_per_atom": -0.27, "band_gap_with_spin_orbit_eV": 3.09, "least_direct_gap_with_spin_orbit_eV": 3.17, "dimensions_of_bonding": 3, "is_polar": false, "nearest_neighbours_Å": {"I–O": 1.78}, "neighbours": {"I1": "4 O (3 at 1.79 to 1.90 and 1 at 2.41 Å) [IO₃ trigonal pyramid]", "I2": "5 O (4 at 1.78 to 2.15 and 1 at 2.43 Å)", "O1 and O2": "2 I (1 at 1.79 to 1.83 and 1 at 2.41 to 2.43 Å) (133 to 147° apart)", "O3": "2 I at 1.90 and 1.98 Å (141° apart)", "O4": "1 I at 1.78 Å", "O5": "2 I at 1.87 and 2.15 Å (132° apart)"}, "lowest_mixture_of_other_formulas": [{"formula": "IO2", "space_group": "P2_1/c", "share_of_atoms": 0.857, "formation_energy_eV_per_atom": -0.257, "structure_is_from": "the Materials Project"}, {"formula": "O2", "space_group": "C2/m", "share_of_atoms": 0.143, "formation_energy_eV_per_atom": -0.068, "structure_is_from": "the Materials Project"}], "energy_above_that_mixture_meV_per_atom": -59}, "measured": ["Measured: density 5.09 g/cm³ (single crystal, X-ray density, X-ray diffraction).", "Measured: density 4.98 g/cm³ (298 K).", "Measured: formation enthalpy -158.07 kJ/mol, or -0.23404 eV/atom (298 K).", "Measured: formation enthalpy -158.1 kJ/mol, or -0.2341 eV/atom.", "Measured: formation enthalpy -158.1 kJ/mol (298 K)."], "structure": {"cell": {"a": 10.945, "b": 4.981, "c": 8.06, "beta": 107.6}, "sites": [["I", "4e", 0.1256, 0.1229, 0.2126], ["I", "4e", 0.3744, 0.6718, 0.154], ["O", "4e", 0.0161, 0.6621, 0.6506], ["O", "4e", 0.195, 0.0347, 0.437], ["O", "4e", 0.2517, 0.5252, 0.6201], ["O", "4e", 0.3098, 0.0093, 0.7984], ["O", "4e", 0.4932, 0.6513, 0.8382]], "relaxed_in": "r²SCAN+rVV10", "before_relaxation": {"source": "a calculated one from the Materials Project", "space_group": "P2_1/c", "cell": {"a": 10.956, "b": 5.029, "c": 8.169, "beta": 107.31}, "sites": [["I", "4e", 0.126, 0.1231, 0.2158], ["I", "4e", 0.3739, 0.6738, 0.1573], ["O", "4e", 0.0137, 0.6528, 0.6551], ["O", "4e", 0.1955, 0.0381, 0.436], ["O", "4e", 0.2498, 0.5332, 0.6229], ["O", "4e", 0.3096, 0.0111, 0.7977], ["O", "4e", 0.491, 0.649, 0.8355]]}}, "notes_on_the_results": {"notes": ["Through its 4 O, I1 shares corners with 4 I (I–O–I 133 to 147°). Through its 5 O, I2 shares corners with 4 I (I–O–I 132 to 147°).", "The strongest bonds, judged by their lengths, form a three-dimensional network, which would be layers without the I–O bonds of 2.43 Å or more.", "No moments survive from a start with parallel spins.", "The band gap is indirect, from Γ to a point near k = (0.23, 0.01, −0.37). At their nearest, the two edges' k-points lie 0.29 Å⁻¹ apart. The least direct gap lies at a point near k = (0.24, 0, −0.4). Here k is in the reciprocal axes of the conventional cell."]}, "run_times": {"relaxation_and_ground_state": ["The learned potential PET-MAD, first guess at the structure, which DFT may not use (28 atoms): 16 s on 4 vCPUs (AMD EPYC).", "Our DFT code, r²SCAN+rVV10 single point, 2 runs (28 atoms): 12 s (24 k-points, spin-polarised) and 17 s (96 k-points) on 16 vCPUs (AMD EPYC).", "Our DFT code, r²SCAN+rVV10 single point (28 atoms, 18 k-points): 16 s on 4 vCPUs (AMD EPYC).", "Our DFT code, r²SCAN+rVV10 relaxation (28 atoms, 24 k-points, 10 steps): 24 s on 16 vCPUs (AMD EPYC).", "Our DFT code, r²SCAN+rVV10 single point with band energies, 4 runs (28 atoms, 24 k-points): from 8 s (bands at 15 k-points) to 16 s (bands at 60 k-points) on 16 vCPUs, summing to 50 s.", "Our DFT code, r²SCAN+rVV10+SOC single point with band energies (28 atoms, 18 k-points, bands at 15 k-points): 25 s on 16 vCPUs (AMD EPYC).", "Together these used 36 vCPU-minutes."]}}